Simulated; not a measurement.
{"formula": "Ti6TaIn5", "space_group": "Cmmm", "property": "Bader charges", "method": {"name": "r²SCAN, with Bader's analysis of the density", "program": "our DFT code", "known_error": "In our tests on over 100 crystals, our DFT code's and VASP's mean charges of an element differed by 0.01 e in the median, and by about 0.3 e at most, in perchlorates, where our DFT code's match a calculation with all the electrons."}, "notes": ["Sites are numbered by element in the order of the structure's list, and are given only where an element's atoms differ by 0.05 e or more.", "A Bader charge is not an oxidation state: in a salt it's usually smaller, and in an alloy it also counts how the atoms share the space.", "Our own script averages the atoms' charges, and gives any maximum of the density on a bond between two like atoms of a non-metal or metalloid to those atoms.", "Electrons between the atoms, as in an electride, count as an atom's unless the density has a maximum there.", "The values leave out spin–orbit coupling.", "The remaining notes are on the crystal's structure and ground state.", "r²SCAN can give a metal moments that are too large, or that the real one lacks, and can choose the wrong order."], "caution": "The crystal's structure or ground state is in some doubt; see the notes after the results.", "values": {"mean_charges_e": {"Ti": 0.91, "Ta": -0.8, "In": -0.93}, "charges_of_unlike_sites_e": {"In1": -0.81, "In2": -0.99, "In3": -0.93}, "mean_basin_volumes_Å3": {"Ti": 13.5, "Ta": 23.7, "In": 24.6}}, "structure": {"cell": {"a": 4.181, "b": 12.946, "c": 8.429}, "sites": [["Ti", "4k", 0, 0, 0.2387], ["Ti", "8n", 0, 0.3373, 0.2414], ["Ta", "2b", 0.5, 0, 0], ["In", "2c", 0.5, 0, 0.5], ["In", "4i", 0, 0.1625, 0], ["In", "4j", 0, 0.1674, 0.5]], "relaxed_in": "r²SCAN", "starting_structure": "a calculated one from the Alexandria database"}, "ground_state": {"method": "r²SCAN", "program": "our DFT code", "energy_above_hull_meV_per_atom": 41, "magnetic_order": "antiferromagnetic", "kind_of_order_is_decided_in_this_method": false}, "notes_on_the_results": {"notes": ["The remaining notes are on the crystal's structure and ground state.", "The magnetic order is undecided, since the lowest states are too close to rank with confidence."]}, "run_times": {"this_property": ["Our DFT code, r²SCAN single point with Bader charges (24 atoms, 192 k-points, spin-polarised): 3.2 min on 16 vCPUs (Intel Xeon)."]}}